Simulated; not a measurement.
{"formula": "Pt6AgIn8", "space_group": "R-3", "property": "optical response and colour of a metal", "method": {"name": "r²SCAN", "program": "dft", "known_error": "In our tests on 21 metals, its reflectance near 633 nm missed the measured one by 4 percentage points in the median, but by 19 to 28 in copper, TiN and AuAl₂, and in an earlier test by 38 in VN."}, "notes": ["The spectrum is that of independent particles, without local fields or spin–orbit coupling. The free electrons' damping isn't calculated, but taken as 0.1 eV. The transitions between bands are smeared by 0.1 eV, and their lifetimes, which would smooth peaks and dips, are left out.", "A reflectance is a flat surface's at normal incidence, and the colour is that of its mirror reflection in daylight. They and ε are means over polarisations. The film is free-standing and has that mean ε, and the sunlight is AM1.5G. The sphere is far smaller than the wavelength, and a value for a range is a mean over photon energy.", "The lowest plasmon is taken as the first energy at which ε₁ rises through zero with an ε₂ under 2, or under 5 if that zero is sharp. The strongest peak of energy loss can lie far higher. Over 8 eV ε₁ often grazes zero, so the plasmon can be many eV wide, and another zero could have counted. Its energy hasn't been tested against measurement."], "structure": {"cell": {"a": 7.898, "c": 16.644}, "sites": [["Pt", "18f", 0.0017, 0.3441, 0.9439], ["Ag", "3a", 0, 0, 0], ["In", "6c", 0, 0, 0.3329], ["In", "18f", 0.0046, 0.3187, 0.1143]], "relaxed_in": "r²SCAN", "starting_structure": "a calculated one from the Alexandria database"}, "values": {"unscreened_plasma_energy_of_free_electrons_eV": 5.08, "least_unscreened_plasma_energy_over_polarisations_eV": 4.61, "polarisation_of_plasmon_and_onset": "across c", "lowest_plasmon_eV": 12.17, "interband_onset_eV": null, "reflectance_percent": {"450 nm": 54, "550 nm": 57, "633 nm": 58, "650 nm": 57}, "permittivity_at_633_nm": {"ε1": -2.2, "ε2": 23}, "interband_ε2": {"0.5 eV": 46, "0.75 eV": 27, "1 eV": 19, "1.25 eV": 15, "1.5 eV": 13, "2 eV": 22, "3 eV": 12, "5 eV": 6.7}, "plasmonic_quality_−ε1/ε2_at_633_nm": 0.09, "colour_CIELAB": {"L*": 80, "a*": 1, "b*": 4, "C*": 4}, "sunlight_absorbed_by_an_opaque_piece_percent": 38, "daylight_through_a_10_nm_film_percent": 25, "width_of_hyperbolic_range_eV": 0.0, "absorption_of_a_small_sphere_in_water_um2_per_um3": {"400 to 700 nm": 17, "700 to 1350 nm": 6.9}, "mean_interband_ε2_from_800_to_2500_nm": 21}, "ground_state": {"method": "r²SCAN", "program": "dft", "energy_above_hull_meV_per_atom": 26, "magnetic_order": "none"}, "notes_on_the_results": {"notes": ["The free electrons' plasma energy is 5.08 eV (5.3 across c and 4.6 along c). The plasmon is given for light polarised across c, where the crystal conducts best. That polarisation's ε₁ first rises through zero at 1.66 eV, but with an ε₂ of 15 that is too damped to count as a plasmon. The lowest zero that is sharp, or has little loss, is the plasmon at 12.17 eV.", "Up to 8 eV, the mean ε₂ of the transitions between bands has a local peak of 23 at 1.9 eV. For light polarised across c, the ε₂ of the transitions between bands is already over 1 at 0.3 eV, the lowest energy that is looked at, so no onset is given. A clear window, in which it stays under 1 just above the plasmon, is looked for only where the plasmon lies under 5 eV.", "At 633 nm, by axis, ε is −4.1 + 22i across c and 1.6 + 26i along c. Depending on the polarisation, it reflects 59% across c and 57% along c, a contrast of 2 points.", "Between 0.5 and 5 eV, a small sphere of it in water absorbs with its most prominent peak at 1.54 eV, where its cross-section for each volume is 11 μm² per μm³ and ε is −4.3 + 13i for the polarisation that absorbs most. By 5 eV that cross-section has risen further, to 71. The sphere's plasmon needs ε₁ near −3.5 and a small ε₂.", "From 1.85 eV to 2.55 eV, ε₁ is negative for one polarisation and positive for another, and that is the widest of several such stretches. But to count as hyperbolic it has to be larger in size than ε₂ in both, and no such range is 0.05 eV wide. Within that stretch it comes nearest at 2.40 eV, where ε is −4.7 + 12i across c and 2.3 + 21i along c."]}, "run_times": {"this_property": ["r²SCAN single point with independent-particle optics (15 atoms, 6×6×6 k-mesh, 233 bands, k·p interpolation between the k-points): 53 s on 16 vCPUs (AMD EPYC)."]}}